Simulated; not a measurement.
{"material": "amorphous Si₆₃Ca₃₇ oxynitride with 40% N", "nominal_atomic_percent": {"Ca": 15.69, "N": 23.04, "O": 34.56, "Si": 26.71}, "how_its_cells_were_made": "The learned potential PET-MAD-S 1.6 cooled 6 melts of about 102 atoms (starting temperature 3800 to 4200 K) at 84 to 93 K/ps, with its pressure corrected to DFT's, to 45% of their starting temperature, and then to 300 K in a few ps. VASP, in r²SCAN+rVV10 without spin, then relaxed each glass's atoms and volume at 0 K. Springs kept the hot anions from pairing. So fast a quench leaves more disorder than a real glass has, and the composition may really crystallise or unmix.", "cell": "Number 1 of 6. One cell's values scatter about the glass's.", "atoms_in_the_cell": {"Ca": 16, "N": 24, "O": 36, "Si": 28}, "structure": {"method": "A learned potential's quench, last relaxed in r²SCAN+rVV10 by our DFT code.", "cubic_cell_side_angstrom": 11.122, "positions_angstrom": {"Ca": [[4.18, 1.08, 6.28], [9.06, 10.03, 7.16], [3.94, 7.77, 8.88], [1.48, 9.84, 2.96], [2.71, 3.8, 3.64], [9.44, 1.87, 3.82], [0.3, 2.03, 1.21], [7.35, 0.1, 1.58], [1.58, 6.27, 0.12], [7.69, 4.24, 1.56], [5.77, 10.57, 9.01], [4.55, 8.83, 1.34], [5.44, 5.45, 6.22], [9.58, 2.34, 7.29], [8.82, 7.72, 1.62], [2.32, 10.37, 10.47]], "N": [[10.1, 6.1, 5.17], [8.55, 4.49, 9.98], [10.85, 2.54, 10.03], [6.28, 6.53, 2.67], [7.11, 6.08, 8.59], [3.07, 5.97, 7.68], [4.04, 9.8, 6.81], [8.8, 7.66, 6.99], [5.52, 3.3, 10.45], [2.5, 7.7, 5.63], [9.98, 4.02, 1.11], [1.43, 4.98, 5.72], [5.82, 1.22, 4.58], [8.19, 8.01, 4.03], [9.0, 9.82, 0.17], [5.2, 8.28, 4.65], [8.75, 7.21, 10.58], [3.92, 5.72, 10.21], [0.39, 6.93, 7.46], [6.74, 10.26, 6.3], [7.26, 3.23, 7.89], [3.97, 5.78, 4.16], [0.5, 4.6, 3.16], [5.09, 1.72, 1.86]], "O": [[8.1, 10.75, 3.92], [2.34, 2.06, 2.21], [1.53, 8.01, 9.91], [10.03, 9.48, 2.61], [6.32, 0.7, 10.79], [9.59, 0.81, 1.7], [7.5, 2.34, 2.69], [4.71, 4.04, 8.02], [0.69, 3.14, 7.67], [8.99, 5.63, 2.91], [7.38, 5.6, 5.2], [0.58, 10.61, 0.87], [10.22, 9.64, 5.19], [1.72, 10.29, 5.38], [4.53, 4.78, 1.55], [3.63, 1.26, 11.07], [6.53, 9.16, 2.28], [8.39, 1.22, 5.8], [0.25, 4.94, 9.89], [6.49, 5.7, 0.11], [5.53, 3.82, 3.63], [4.28, 9.38, 10.3], [3.24, 10.65, 1.83], [10.85, 3.27, 5.35], [1.59, 9.29, 7.78], [9.42, 4.96, 7.47], [10.33, 8.97, 9.01], [0.15, 0.6, 4.01], [2.47, 3.63, 9.37], [2.44, 2.46, 5.65], [5.15, 1.49, 8.3], [5.9, 7.93, 7.27], [10.94, 6.65, 1.45], [3.0, 8.09, 2.91], [7.67, 8.97, 8.94], [10.86, 0.44, 6.81]], "Si": [[1.87, 6.38, 6.61], [9.11, 9.46, 4.0], [7.73, 6.0, 10.2], [0.61, 8.21, 8.59], [5.47, 9.16, 6.13], [0.19, 10.96, 5.41], [10.5, 5.26, 2.12], [3.48, 4.84, 8.82], [10.12, 10.5, 1.19], [7.42, 7.61, 7.87], [5.78, 2.93, 8.65], [8.05, 4.61, 8.31], [10.07, 3.99, 10.57], [8.98, 8.74, 10.03], [5.23, 1.79, 0.1], [6.48, 8.01, 3.46], [7.14, 0.36, 5.21], [8.56, 6.32, 4.43], [5.98, 2.26, 3.27], [3.48, 1.11, 1.64], [0.87, 3.5, 9.25], [5.04, 4.87, 11.1], [2.5, 9.26, 6.4], [5.15, 5.37, 3.03], [0.05, 4.88, 4.72], [1.23, 3.34, 6.17], [3.62, 7.44, 4.28], [9.94, 6.46, 6.86]]}}, "density": {"method": "The volume that VASP's r²SCAN+rVV10 gave after the learned potential's quench.", "known_error": "It was 4% from the measured density (root mean square) in 45 oxide glasses and dense films.", "g_per_cm3": 2.82}, "thermal_conductivity": {"method": "Calculated by the harmonic theory of Allen and Feldman, in r²SCAN+rVV10 without spin, by our plane-wave PAW DFT code. That relaxed the cell's atoms again at its volume, to 0.003 eV/Å, and found its force constants by perturbation theory, at 500 eV and Γ. They were interpolated to 4×4×4 wavevectors, with the long-ranged forces of the Born charges. A mode's diffusivity sums its couplings to the others by the heat flux, and we gave that sum's delta function a Gaussian's standard deviation of 1.4 meV, which is four spacings of the lower half of the modes. The modes have Bose–Einstein statistics, and the structure is frozen at every temperature. Anharmonicity, the long free paths of sound waves, any electrons' heat and a film's interfaces are left out.", "known_error": "It usually reads low, and it failed its check on films. For about 55 bulk oxide glasses at room temperature, it gave a median 0.8 of the measured value, and 0.65 to 1.1 for eight in ten. About a quarter of those were measured as diffusivities, which we multiplied by our own heat capacities. For 19 oxide and nitride films the median was 0.8 too, but that range was 0.5 to 1.6, and it predicted the changes between one laboratory's films no better than assuming none. In–Zn and In–Ga–Zn oxides read 0.45 to 0.75, and no oxide of Hf or Zr could be checked. Other temperatures are nearly unchecked, and the cold values can be much lower still, as Si₃N₄'s was at 100 K.", "at_300_k_w_per_m_k": 0.913, "along_x_y_and_z_at_300_k_w_per_m_k": [1.03, 0.76, 0.956], "by_temperature_w_per_m_k": {"100 K": 0.443, "150 K": 0.63, "200 K": 0.758, "250 K": 0.848, "300 K": 0.913, "400 K": 1.0, "500 K": 1.05, "600 K": 1.08}}, "dielectric_response": {"method": "Perturbation theory in r²SCAN+rVV10 by our DFT code, on a shifted 2×2×2 mesh, with the ions' part from the harmonic modes at Γ. One soft mode can dominate that part in a cell.", "known_error": "These weren't themselves checked against measurements. In 356 oxide cells both constants were a median 2% above those of a method in VASP, whose static constant erred by about 25% against measured oxides. That one was 1.6 to 1.8 times too high for five of nine films with much La or Zr, and only 0.4 to 0.6 of the four highest measured constants, those of Nb₂O₅, SrTa₂O₆, LaLuO₃ and a bismuth borate.", "electronic_dielectric_constant": 3.13, "static_dielectric_constant": 9.15, "mean_born_charges_e": {"Ca": 2.39, "N": -2.23, "O": -1.94, "Si": 3.04}}, "run_times": ["r²SCAN+rVV10 relaxation, perturbation theory with a field and Allen–Feldman sums in our DFT code (104 atoms): 394 s on 16 vCPUs (AMD EPYC)."]}